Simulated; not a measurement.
{"formula": "MgGeO3", "space_group": "R-3", "property": "point defect", "of": {"defect": "interstitial Ge"}, "method": {"name": "r²SCAN supercell at one k-point, searched from several starting structures in PBEsol, corrected for its size, and set against HSE06's band edges", "program": "VASP 6.6.1, with our DFT code for the band edges and the permittivity, and pydefect 0.10.1 for the correction", "known_error": "This sort of defect wasn't checked systematically, but donors' levels deeper than 0.1 eV were 0.4 eV from measured ones on average, and anion vacancies' 0.6 eV; formation energies were 0.5 eV off for Schottky and Frenkel pairs, nearly all in halides, and a like calculation of neutral oxygen vacancies was 0.8 eV off."}, "notes": ["The remaining notes are on the crystal's structure and ground state.", "The measured crystal that matches it was made under high pressure, and may be only metastable at normal pressure.", "A real form can lie above another if it is made at high pressure or temperature. DFT can also misrank two forms, as r²SCAN puts rutile above anatase, and hcp Co above bcc.", "The gap in r²SCAN is typically 20 to 30% too narrow, by our tests."], "caution": "Some of these results are doubtful; see the notes after them.", "values": {"host_band_gap_eV": 5.94, "stable_charges": [4, 2, 0], "further_charges_may_be_stable": true, "transition_levels": [{"charges": "+4/+2", "above_valence_band_eV": 3.32, "below_conduction_band_eV": 2.61}, {"charges": "+2/0", "above_valence_band_eV": 4.64, "below_conduction_band_eV": 1.29}], "formation_energy_with_fermi_level_at_valence_band_top_eV": {"+4": -8.08, "+3": -4.56, "+2": -1.44, "+1": 3.75, "0": 7.84}, "formation_energy_with_fermi_level_in_mid_gap_eV": 3.79, "growth_for_these_energies": {"favours_the_defect": "most", "chemical_potentials_from_elements_at_0_K_eV": {"Ge": 0.0}, "in_equilibrium_with": ["elemental Ge"]}, "opposite_growth": {"chemical_potentials_from_elements_at_0_K_eV": {"Ge": -3.25}, "in_equilibrium_with": ["O₂ gas at 1000 K and 1 bar", "solid GeO₂ from the Materials Project"], "adds_to_formation_energy_eV": 3.25}}, "structure": {"cell": {"a": 4.943, "c": 13.749}, "sites": [["Mg", "6c", 0, 0, 0.1415], ["Ge", "6c", 0, 0, 0.3463], ["O", "18f", 0.0175, 0.3759, 0.9227]], "relaxed_in": "r²SCAN", "starting_structure": "a measured one from the Crystallography Open Database"}, "ground_state": {"method": "r²SCAN", "program": "our DFT code", "energy_above_hull_meV_per_atom": 9, "magnetic_order": "none"}, "notes_on_the_results": {"notes": ["Charges from +4 to 0 were calculated, in a supercell of 80 atoms whose images lie 9.9 Å apart. There, at one mean-value k-point, away from Γ, VASP relaxed 30 defect structures with PBEsol, and then, with r²SCAN, the best at each charge that the defect held. A relaxation stops, often at its first step in the second functional, once it is predicted to gain under 4 meV more in the first or 8 meV in the second, and that gain is counted. One that runs out of steps may have up to 50 meV left. The size correction (after Kumagai and Oba) uses a static permittivity of 10.2.", "Aligned by the mean electrostatic potential, HSE06's valence-band top lies 0.83 eV below r²SCAN's, and its conduction-band bottom 0.27 eV above r²SCAN's, whose gap is 4.84 eV with the supercell's settings. Unless it is said below, a deep level stays put while those edges move, so its depth changes by that edge's shift.", "The level (+4/+2) takes more than one electron at once (negative U), and there the charge +3 lies 0.20 eV higher. The level (+2/0) takes more than one electron at once (negative U), and there the charge +1 lies 0.55 eV higher.", "At a charge of +2, it has 5 O at 1.99 to 2.36 Å, and one Mg atom has moved 2.9 Å away from it. At a charge of +4, it has 6 O at 1.85 to 2.16 Å, and one Mg atom has moved 2.9 Å away from it. At a charge of 0, it has 4 O at 2.08 to 2.53 Å and 1 Ge at 2.20 Å.", "At a charge of +2 the defect can capture a hole from the valence-band top, which frees 3.12 eV. Its luminescence isn't settled, since the defect has no clear centre, which the size correction needs for a change of charge with the atoms held, so these numbers are only for information. The atoms then move, and give 1.27 eV to phonons, so the emission peaks at 1.84 eV. Of that relaxation, 0.43 eV is the correction for the cell's size, mostly for the ions' polarisation beyond it. The motion and its forces are only those within the cell. By the forces that set off that motion, the phonons' mean energy is 69 meV, and so the Huang–Rhys factor is 19. That makes the band 0.70 eV wide at half its height in the cold, and 0.75 eV at 300 K. The two states' parabolas cross 0.67 eV up, which is the classical barrier to capture without light. Any error in HSE06's gap passes into these energies. This capture is at the level (+3/+2), 3.12 eV above the valence-band top and 2.82 eV below the conduction-band bottom. That isn't among the levels above, since the state at a charge of +3 misses being stable by 0.20 eV where it comes nearest. In that state, with one unpaired electron and 38% of the atoms' spin on one Ge, it has 5 O at 1.89 to 2.19 Å, and one Mg atom has moved 2.9 Å away from it. Stiff modes rule the phonons' mean energy, so the Huang–Rhys factor is a lower bound. The hole is taken from its band's edge, though by this method it first traps itself in this crystal, by 0.81 eV, which would lower the zero-phonon line by as much. In our tests in GaN, this method's emission peaks were 0.15 to 0.9 eV too low.", "No run was made at a negative charge, since the search stops where PBEsol shows no level of the defect's own for more electrons, so such a state isn't ruled out. At charges of +4, +2 and 0, eight of the structures began with this Ge exchanged with a nearby Mg. Low-lying results were relaxed at neighbouring charges too. The promising ones were relaxed with r²SCAN too, and were to count only where they lay over 0.05 eV below the best other structure. In VASP's runs with r²SCAN, those led to a lower structure than the rest of the search did, by 0.43 eV at +4, 1.26 eV at +3 and 1.44 eV at +2. At +4, +3 and +2 this Ge has taken the place of one Mg, and lies 0.09 to 0.18 Å from that site. So the defect is there really Ge on Mg's site, with an interstitial Mg 2.95 to 3.00 Å away. At +4 that Mg has 6 O at 1.98 to 2.02 Å and 1 Ge at 2.41 Å. No barrier between the forms was calculated, so a higher one may persist, with other levels. Not every stable charge has that form, and a level between two forms holds only in equilibrium, since the atoms have to change places. Once this Ge has the site of one Mg, and that atom lies about 3.2 Å away or more, the two are taken as separate defects, and aren't counted here. Those may together cost less.", "Where this defect's charge is +4, +3 or +2, an atom has left its site, or a carrier lies some way off, so the defect has no clear centre. The size correction's point charge is then put at whichever of several places, among the defect's parts, makes the correction largest. One point charge describes so extended a defect only roughly, so those energies and their levels are less sure.", "O₂ is taken as no richer than at 1000 K and 1 bar, and all else is at 0 K. With the Fermi level less than 2.02 eV above the valence-band top its energy is below zero, so it would form until it had pushed the Fermi level back.", "The size correction reaches 3.7 eV, so the energy at a charge of +4 and +3 is less sure. Each charge's spin was chosen at a k-point that splits degenerate levels, and in PBEsol unless another came close there, so a higher one may be the true one. Only its likeliest places were calculated, so a lower one may have been missed. Only the nearest neighbours are listed, so longer bonds may be left out. HSE06 often makes so wide a gap too narrow, by a few tenths of an eV or, in the widest, by over 2 eV, so levels may lie further from one edge or both than is given, and one just inside the true gap may be missed. The edges' error also passes into the formation energies of charged states, and of those with a shallow or localised carrier.", "The remaining notes are on the crystal's structure and ground state.", "The crystal lies 9 meV per atom above another structure of this formula, a measured one (COD 9000963) in space group C2/c."]}, "run_times": {"this_property": ["Our DFT code, r²SCAN single point (10 atoms, 100 k-points): 6 s on 4 vCPUs (AMD EPYC).", "Our DFT code, HSE06 single point with band energies (10 atoms, 4×4×4 k-mesh, bands at 2 k-points): 13 s on 16 vCPUs (AMD EPYC).", "Our DFT code, r²SCAN single point with band energies (10 atoms, 6×6×6 k-mesh, bands at 4 k-points): 7 s on 4 vCPUs (AMD EPYC).", "Our DFT code, r²SCAN DFPT Γ-point phonons, permittivity and Born charges with their ground state (10 atoms, 100 k-points, further k-points of its own for the field's response): 8 s on 16 vCPUs (AMD EPYC).", "pydefect, finite-size charge corrections, 30 runs: 2 to 4 s each on 4 vCPUs, summing to 83 s.", "Its runs, timed or not, include those on the perfect crystal, and any on an element, but not those behind its hull of competing phases."]}}